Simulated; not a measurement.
{"formula": "GeCPH6Cl3", "space_group": "P1", "property": "band gap", "method": {"name": "HSE06, without phonons or spin–orbit coupling, but for the values that name the coupling", "program": "dft", "known_error": ""}, "notes": ["HSE06's band edges were sought on its k-mesh, at points where the ground state's bands lie at or near their edges, and where its own levels pointed to a narrower gap. So a place that symmetry doesn't fix is usually taken from those bands, and is only rough.", "If this is a halide perovskite, its gap with the coupling is far too narrow: in our tests by 0.5 eV with germanium, and in static cubic cells by 1.1 to 2.1 with tin and 1.5 with lead.", "Coordinates of k are in the reciprocal axes of the conventional cell."], "caution": "The crystal's structure or ground state is in some doubt; see the notes after the results.", "values": {"band_gap_eV": 4.0, "gap_type": "indirect", "valence_top_at": "zone-boundary point k = (0.5, 0.5, 0.5)", "conduction_bottom_at": "near k = (0.36, 0.52, 0.58)", "least_direct_gap_eV": 4.05, "least_direct_gap_at": "near k = (0.56, 0.49, 0.44)", "band_gap_with_spin_orbit_eV": 3.95}, "structure": {"cell": {"a": 5.757, "b": 5.654, "c": 5.698, "alpha": 79.21, "beta": 81.16, "gamma": 81.31}, "sites": [["Ge", "1a", 0, 0, 0], ["C", "1a", 0.4468, 0.356, 0.3397], ["P", "1a", 0.5377, 0.5224, 0.5375], ["H", "1a", 0.3681, 0.5373, 0.7403], ["H", "1a", 0.2782, 0.447, 0.2839], ["H", "1a", 0.5685, 0.7587, 0.4241], ["H", "1a", 0.4247, 0.1737, 0.4351], ["H", "1a", 0.5805, 0.3509, 0.1827], ["H", "1a", 0.7534, 0.4163, 0.6182], ["Cl", "1a", 0.4121, 0.9684, 0.9216], ["Cl", "1a", 0.9953, 0.9514, 0.4163], ["Cl", "1a", 0.9698, 0.5881, 1.0076]], "relaxed_in": "r²SCAN+rVV10", "starting_structure": "a calculated one from the Alexandria database"}, "ground_state": {"method": "r²SCAN+rVV10", "program": "dft", "energy_above_hull_meV_per_atom": 0, "band_gap_eV": 3.43, "magnetic_order": "none"}, "notes_on_the_results": {"notes": ["At their nearest, the two edges' k-points lie 0.19 Å⁻¹ apart.", "The gap with spin–orbit coupling is HSE06's, less the 0.05 eV that the coupling takes from the gap in r²SCAN on this structure.", "The remaining notes are on the crystal's structure and ground state.", "The crystal's relaxation moved far from the starting structure."]}, "run_times": {"this_property": ["HSE06 single point with band energies (12 atoms, 36 k-points, bands at 6 k-points): 22 s on 16 vCPUs (Intel Xeon).", "r²SCAN single point (12 atoms, 48 k-points): 9 s on 4 vCPUs (Intel Xeon).", "r²SCAN single point (12 atoms, 240 k-points): 10 s on 16 vCPUs (Intel Xeon).", "r²SCAN single point with band energies (12 atoms, 48 k-points, bands at 195 k-points): 17 s on 16 vCPUs (Intel Xeon).", "r²SCAN single point with band energies, 2 runs (12 atoms, 48 k-points): 19 s (bands at 60 k-points) and 37 s (bands at 66 k-points) on 4 vCPUs (Intel Xeon).", "r²SCAN+SOC single point with band energies (12 atoms, 48 k-points, with a search for the band edges over many further k-points): 40 s on 16 vCPUs (Intel Xeon).", "Together these used 28 vCPU-minutes.", "Of these, the runs added for a study of the band edges with spin–orbit coupling (methods run: r²SCAN, r²SCAN+SOC) used 22 vCPU-minutes.", "A calculation may also rest on runs that weren't added for it."]}}